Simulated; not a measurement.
{"property": "core-level binding energies and their shifts (XPS)", "surface": "α-cristobalite SiO₂(101) with 4.9 single silanols per nm²", "species": "What this step leaves on the surface.", "step": "Next cycle's ligand exchange, on α-cristobalite SiO₂(101) with 4.9 single silanols per nm²: first HfCl₄ binds at O–H and loses Cl as HCl; then H₂O replaces the grafted group's Cl with OH, releasing HCl (three times); and in this step ZrCl₄ binds at the grafted group's O–H and loses Cl as HCl", "equation": "Hf–O–H* + ZrCl₄ → Hf–O–ZrCl₃* + HCl", "notation": "A star marks what is bound to the surface. The atoms before a grafted atom count the surface's hydrogens that its ligands have taken, and it may be bonded to more.", "molecules": ["HfCl₄, hafnium tetrachloride", "H₂O, water", "ZrCl₄, zirconium tetrachloride", "HCl, hydrogen chloride"], "series": ["Core levels after a step on α-cristobalite SiO₂(101) with 4.9 single silanols per nm²: first HfCl₄ binds at O–H and loses Cl as HCl; then H₂O replaces the grafted group's Cl with OH, releasing HCl (three times); and in this step MCl₄ binds at the grafted group's O–H and loses Cl as HCl, changing the central atom M", "Core levels after a step on α-cristobalite SiO₂(101) with 4.9 single silanols per nm²: first HfCl₄ binds at O–H and loses Cl as HCl; then H₂O replaces the grafted group's Cl with OH, releasing HCl (three times); and in this step ZrL₄ binds at the grafted group's O–H and loses L as HL, changing the ligand L", "Core levels after a step on α-cristobalite SiO₂(101) with 4.9 single silanols per nm², at a grafted M–OH: ZrCl₄ binds at O–H and loses Cl as HCl, changing the hydroxide or amide that is grafted beneath"], "slab": "The slab was cut from the bulk crystal, with two sheets of tetrahedra. Its lowest layers are held at the bulk's places, and their cut bonds are capped with H. Its top was annealed with the learned potential PET-MAD-S 1.6, and r²SCAN+rVV10 then chose among several forms. Here its cell has 67 O, 32 Si, 17 H, Hf, Zr and 3 Cl in all, on 1.63 nm², which makes 0.61 of the added species per nm².", "definition": "A binding energy is the energy that takes one electron out of that atom's core shell, with the other electrons relaxed and the nuclei held, as in the main line of an X-ray photoelectron spectrum (XPS). It counts from the clean face's vacuum level, with the substrate's own lines held where they are on the clean face, as spectra are aligned in practice. A measured spectrum counts from the sample's Fermi level, and so lies several eV lower, so it's the distances between the lines here, the substrate's included, that compare with one. A shift is this line less the other, so that a positive one is a higher binding energy. Its initial-state part is the change in the depth of the shell's Kohn–Sham level without a hole, and its final-state part is the rest, which is negative where the hole is better screened. Satellites, multiplets and vibrations are left out.", "method": "Plane-wave PAW DFT in VASP 6.6.1, in r²SCAN, HSE06 and PBEsol, all on that one structure, with a cutoff of 450 eV, real-space projectors, Gaussian smearing of 0.05 eV, the Γ point, and the Coulomb kernel cut off across the vacuum. The PAW files are O, Si_GW, H, Hf_sv_GW, Zr_sv and Cl_GW. Each energy is the difference of two self-consistent total energies, with and without the hole (ΔSCF). The hole is spherical and has no spin, and the rest of the core is frozen. The runs have no spin. The electron leaves the slab. Our own classical correction turns the thin slab, with a hole in every cell, into a thick solid with one hole. It treats the hole as a charge in a layered dielectric (after Komsa and Pasquarello, Phys. Rev. Lett. 110, 095505, 2013), whose permittivity is the slab's own answer to a field in r²SCAN. With a hole the bands' fillings are held, with few or no empty bands, so VASP's warnings of too few bands and of their order are expected. The energy is minimised until a step gains under 3 meV, or for at most 16 steps (twice, if those still gain over 30), in PBEsol from the ground state's orbitals, and then in each other functional from the last one's. That aims at the state which grows out of the ground state, though where the hole pulls an empty level down, electrons can drift into it. Charges are Bader's, from critic2, and count the hole's own. They're only a rough guide to a shift, since a hole makes its atom's basin swell, and the border between two atoms of one element moves easily. So a species' gain of Bader electrons overstates what the hole draws from the slab, most of all where its atom is bonded to the surface. A bond here is a distance within about 0.4 Å of the sum of two covalent radii.", "scale": "The calculation gives only differences, so each functional is made to match one measured line of each element, which no shift depends on: Hf 4f7/2 at 14.2 eV from the Fermi level in hafnium (as given by the X-Ray Data Booklet), with HSE06 made to match r²SCAN on HfCl4 gas instead; Zr 3d5/2 at 178.8 eV from the Fermi level in zirconium (as given by the X-Ray Data Booklet), with HSE06 made to match r²SCAN on ZrCl4 gas instead; Cl 2p3/2 at 207.39 eV in HCl gas (as given by Beach, 1985); O 1s at 539.9 eV in H2O gas (as given by Ozaki et al., 2016); Si 2p3/2 at 107.1 eV in SiH4 gas (our estimate from the 107.3 eV that Ozaki et al., 2016 give for Si 2p, which we take for the doublet's centre). ", "known_errors": "Our lab check was on OH, water and small molecules on oxides, half of them on TiO₂. r²SCAN missed 14 measured shifts between two lines of one element in one sample by 0.30 eV on average, or 11% of their mean size (HSE06 by 0.31 eV and PBEsol by 0.29 eV), and by 1.1 at most, and had the right sign in 14 of the 14 of 0.2 eV or more. It missed 4 distances between lines of unlike elements by 0.34 eV on average, or 0.16% (HSE06 by 0.26 eV and PBEsol by 0.53 eV), and by 0.5 at most. That met our own marks. It had no case like this one, with such a species on this sort of substrate, so these values' errors may be larger. A transition metal's own line in a compound is less sure: r²SCAN missed 6 measured shifts of Ti, Cr, Fe and Co between gases by 0.45 eV on average, or 18% (HSE06 by 0.30 eV). The scale of Hf and Zr is set in a metallic crystal, and carries over to other materials less well. On such scales r²SCAN's binding energies of gases were off from measurements by -0.1 to +0.1 eV for Sn, -1.2 to -0.3 eV for Ti, -1.1 to -0.3 eV for Cr, +0.3 to +0.4 eV for Fe and +0.2 to +0.9 eV for Co (at most 0.3%), and no other element was tested. A distance between such a line and another element's has that error too, and shifts between like compounds should be surer. On the molecules by which we chose the PAW files, r²SCAN's shifts differed on average from those of all-electron PySCF, whose whole core relaxes, by 0.04 eV for Hf (2%; 3 molecules; 0.25 eV in the final-state part alone), 0.05 eV for Zr (2%; 4 molecules; 0.05 eV in the final-state part alone), 0.09 eV for Cl (3%; 7 molecules; 0.03 eV in the final-state part alone), 0.03 eV for O (2%; 8 molecules; 0.05 eV in the final-state part alone) and 0.18 eV for Si (7%; 6 molecules; 0.11 eV in the final-state part alone). In tests on a few insulators and semiconductors, a line moved by 0.03 eV on average and 0.16 at most with the holes twice as far apart, at the same coverage (21 holes, in PBEsol); by 0.03 eV on average and 0.10 at most with a thicker slab (9 holes, in PBEsol); by 0.01 eV on average and 0.08 at most with a finer k-mesh (15 holes, in PBEsol); by 0.03 eV on average and 0.13 at most with a cutoff of 600 eV and exact projectors (9 holes, in r²SCAN). Between our thin slabs of one compound, the distance of the substrate's own lines from each other varies by up to about 0.4 eV (0.7 in SrTiO₃). No shift of a surface species from a free molecule was checked against measurements, and such a one also has the error of the face's vacuum level. The lines are for this coverage, and include the field of the species in the other cells. In three PBEsol tests outside metals, a quarter of the coverage moved a line by 0.14 to 0.37 eV, or 14 to 27% of the species' change to the vacuum level. A line also depends on its structure: bonds 0.02 Å shorter moved one molecule's Hf 4f by 0.22 eV.", "substrate": {"about": "Its own lines are of a hole on one atom near the clean slab's middle, which is only 4 Å under its outermost atoms, moved by their initial-state shifts to the mean of that element's atoms there.", "binding_energy_eV": {"Si 2p3/2": {"r²SCAN": 108.64, "HSE06": 108.69, "PBEsol": 108.4}, "O 1s": {"r²SCAN": 537.97, "HSE06": 537.95, "PBEsol": 537.94}}, "electronic_permittivity_in_the_slab's_middle_in_r²SCAN": 2.2, "change_of_the_vacuum_level_from_the_clean_face's_in_r²SCAN_eV": -0.33}, "lines": [{"line": "Hf 4f7/2", "atom": "Hf1", "which_is": "Hf in Cl3H3HfO3Zr, bonded to 3 O, and to 2 O of the surface", "atoms_like_it_with_itself": 1, "bond_lengths_ang": {"O": [1.97, 2.12, 2.15], "surface O": [1.93, 1.97]}, "height_over_the_clean_face's_outermost_heavy_atom_ang": 0.9, "binding_energy_eV": {"r²SCAN": 23.08, "HSE06": 23.1, "PBEsol": 22.67}, "shifts": [{"from": "free HfCl4's Hf bonded to 4 Cl", "eV": {"r²SCAN": -1.19, "HSE06": -1.17, "PBEsol": -1.22}, "initial-state_part_in_r²SCAN_eV": -0.86, "final-state_part_in_r²SCAN_eV": -0.33}], "in_r²SCAN": {"bader_charge_without_and_with_the_hole_e": [2.64, 2.82], "species'_gain_of_bader_electrons_with_the_hole": 0.43, "correction_for_the_hole's_images_already_included_eV": 2.16}}, {"line": "Zr 3d5/2", "atom": "Zr2", "which_is": "Zr in Cl3H3HfO3Zr, bonded to 2 O and 3 Cl", "atoms_like_it_with_itself": 1, "bond_lengths_ang": {"O": [2.06, 2.17], "Cl": [2.35, 2.35, 2.39]}, "height_over_the_clean_face's_outermost_heavy_atom_ang": 2.5, "binding_energy_eV": {"r²SCAN": 188.75, "HSE06": 188.8, "PBEsol": 188.29}, "shifts": [{"from": "free ZrCl4's Zr bonded to 4 Cl", "eV": {"r²SCAN": -0.6, "HSE06": -0.55, "PBEsol": -0.67}, "initial-state_part_in_r²SCAN_eV": -0.04, "final-state_part_in_r²SCAN_eV": -0.56}], "in_r²SCAN": {"bader_charge_without_and_with_the_hole_e": [2.48, 2.45], "species'_gain_of_bader_electrons_with_the_hole": 0.12, "correction_for_the_hole's_images_already_included_eV": 2.31}}, {"line": "Cl 2p3/2", "atom": "Cl3", "which_is": "Cl in Cl3H3HfO3Zr, bonded to Zr", "atoms_like_it_with_itself": 3, "bond_lengths_ang": {"Zr": [2.35]}, "height_over_the_clean_face's_outermost_heavy_atom_ang": 2.1, "binding_energy_eV": {"r²SCAN": 205.11, "HSE06": 205.15, "PBEsol": 205.07}, "shifts": [{"from": "free ZrCl4's Cl bonded to Zr", "eV": {"r²SCAN": -0.89, "HSE06": -0.88, "PBEsol": -0.94}, "initial-state_part_in_r²SCAN_eV": -0.26, "final-state_part_in_r²SCAN_eV": -0.63}], "in_r²SCAN": {"bader_charge_without_and_with_the_hole_e": [-0.61, 0.09], "species'_gain_of_bader_electrons_with_the_hole": 0.07, "range_of_the_like_atoms'_initial-state_shifts_from_this_one_eV": [-0.24, 0.02], "correction_for_the_hole's_images_already_included_eV": 2.29}}, {"line": "O 1s", "atom": "O4", "which_is": "O in Cl3H3HfO3Zr, bonded to H, Zr and Hf", "atoms_like_it_with_itself": 2, "bond_lengths_ang": {"H": [1.0], "Zr": [2.06], "Hf": [2.15]}, "hydrogen_bonds": ["donated to O, 1.63 Å from the H"], "height_over_the_clean_face's_outermost_heavy_atom_ang": 1.2, "binding_energy_eV": {"r²SCAN": 538.03, "HSE06": 538.07, "PBEsol": 537.98}, "shifts": [{"from": "the substrate's own line", "eV": {"r²SCAN": 0.06, "HSE06": 0.12, "PBEsol": 0.04}, "initial-state_part_in_r²SCAN_eV": 0.61, "final-state_part_in_r²SCAN_eV": -0.55}, {"from": "free H2O's O bonded to 2 H", "eV": {"r²SCAN": -1.87, "HSE06": -1.83, "PBEsol": -1.92}, "initial-state_part_in_r²SCAN_eV": 1.19, "final-state_part_in_r²SCAN_eV": -3.06}], "in_r²SCAN": {"bader_charge_without_and_with_the_hole_e": [-1.33, -0.84], "species'_gain_of_bader_electrons_with_the_hole": 0.15, "range_of_the_like_atoms'_initial-state_shifts_from_this_one_eV": [0.0, 0.19], "correction_for_the_hole's_images_already_included_eV": 2.21}}, {"line": "O 1s", "atom": "O5", "which_is": "O in Cl3H3HfO3Zr, bonded to H and Hf", "atoms_like_it_with_itself": 1, "bond_lengths_ang": {"H": [0.96], "Hf": [1.97]}, "hydrogen_bonds": ["accepted from O, 1.82 Å from the H"], "height_over_the_clean_face's_outermost_heavy_atom_ang": 1.6, "binding_energy_eV": {"r²SCAN": 538.02, "HSE06": 538.01, "PBEsol": 538.03}, "shifts": [{"from": "the substrate's own line", "eV": {"r²SCAN": 0.05, "HSE06": 0.06, "PBEsol": 0.09}, "initial-state_part_in_r²SCAN_eV": 0.08, "final-state_part_in_r²SCAN_eV": -0.03}, {"from": "free H2O's O bonded to 2 H", "eV": {"r²SCAN": -1.88, "HSE06": -1.89, "PBEsol": -1.87}, "initial-state_part_in_r²SCAN_eV": 0.67, "final-state_part_in_r²SCAN_eV": -2.55}], "in_r²SCAN": {"bader_charge_without_and_with_the_hole_e": [-1.29, null], "species'_gain_of_bader_electrons_with_the_hole": 0.2, "correction_for_the_hole's_images_already_included_eV": 2.21}}, {"line": "O 1s", "atom": "O6", "which_is": "surface O bonded to Si, and to Hf of the species", "atoms_like_it_with_itself": 1, "bond_lengths_ang": {"Si": [1.61], "species Hf": [1.97]}, "height_over_the_clean_face's_outermost_heavy_atom_ang": 0.0, "binding_energy_eV": {"r²SCAN": 537.06, "HSE06": 537.07, "PBEsol": 537.09}, "shifts": [{"from": "the substrate's own line", "eV": {"r²SCAN": -0.92, "HSE06": -0.89, "PBEsol": -0.85}, "initial-state_part_in_r²SCAN_eV": -0.4, "final-state_part_in_r²SCAN_eV": -0.52}], "in_r²SCAN": {"bader_charge_without_and_with_the_hole_e": [-1.46, -0.82], "correction_for_the_hole's_images_already_included_eV": 2.1}}, {"line": "O 1s", "atom": "O7", "which_is": "surface O bonded to Si, and to Hf of the species", "atoms_like_it_with_itself": 1, "bond_lengths_ang": {"Si": [1.62], "species Hf": [1.93]}, "height_over_the_clean_face's_outermost_heavy_atom_ang": -0.4, "binding_energy_eV": {"r²SCAN": 537.39, "HSE06": 537.39, "PBEsol": 537.39}, "shifts": [{"from": "the substrate's own line", "eV": {"r²SCAN": -0.58, "HSE06": -0.56, "PBEsol": -0.55}, "initial-state_part_in_r²SCAN_eV": 0.02, "final-state_part_in_r²SCAN_eV": -0.6}], "in_r²SCAN": {"bader_charge_without_and_with_the_hole_e": [-1.43, -0.81], "correction_for_the_hole's_images_already_included_eV": 2.09}}], "agreement_of_the_functionals": {"shifts_whose_sign_they_agree_on": 7, "shifts_whose_sign_they_disagree_on": 0, "other_shifts_within_0.1_eV_of_zero_in_one_or_more": 2, "their_mean_span": "0.06 eV, or 7% of the shifts' mean size"}, "clean_face's_top_atoms'_binding_energies_in_r²SCAN_eV": ["O bonded to H and Si, 0.3 Å deep: 538.52", "O bonded to 2 Si, 1.3 Å deep: 538.13", "O bonded to 2 Si, 1.9 Å deep: 538.04", "O bonded to 2 Si, 2.9 Å deep: 537.98"], "structure": {"about": "In Å, with z along the outward normal. The atoms with lines are numbered, and the rest of the species and the slab's nearest atoms follow.", "cell_ang": [[12.857, 0.0, 0.0], [-2.052, 12.692, 0.0], [0.0, 0.0, 23.0]], "atoms": ["Hf1 0.00 0.00 0.00", "Zr2 -0.82 -2.99 1.54", "Cl3 -3.14 -3.00 1.13", "O4 0.48 -2.08 0.23", "O5 -0.29 1.82 0.67", "O6 1.76 0.21 -0.87", "O7 -1.41 -0.14 -1.30", "H 1.16 -2.56 -0.33", "H 0.12 2.45 1.27", "O -0.86 -0.83 1.75", "H -1.51 -0.35 2.28", "Cl -0.28 -5.12 0.60", "Cl -0.26 -3.33 3.80", "Si 2.10 0.90 -2.29", "Si -1.70 -0.75 -2.78", "O 2.28 -3.34 -1.22", "H -1.36 2.88 -0.36", "H 3.20 -3.20 -0.94", "O 0.76 1.74 -2.70", "O -1.23 0.36 -3.86", "O -0.82 -2.09 -2.93", "O 2.33 -0.24 -3.44", "O 3.37 1.89 -2.23", "O -3.24 -1.18 -3.01", "H -2.73 -6.06 -0.23", "O -1.99 3.44 -0.85", "Si 2.05 -3.95 -2.73", "O 0.50 -4.30 -2.94", "Si -0.41 1.76 -3.81", "O -2.03 -4.38 -2.26"]}, "run_times": ["the ground state of a slab in VASP, in PBEsol and then r²SCAN and then HSE06, with its answer to a field (121 atoms): 2,125 s on 16 vCPUs (Intel Xeon).", "a core hole of a slab in VASP, in PBEsol and then r²SCAN and then HSE06, 7 runs (121 atoms): 547 to 1,391 s each on 16 vCPUs (AMD EPYC, Intel Xeon)."]}